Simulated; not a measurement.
{"formula": "Sr5Se7", "space_group": "P-1", "property": "large polarons", "method": {"name": "r²SCAN+rVV10, by Fröhlich's model and Feynman's solution of it, from the band masses, the Born charges and the vibrations at Γ, with the response to a field in r²SCAN", "program": "dft", "known_error": "In our tests on six simple semiconductors and halides, the electrons' coupling lay within 20% of the value that follows from measurements in five (listed by Devreese, arXiv:cond-mat/0004497) and was half of it in CuCl (whose measured phonon we took from memory), and holes, edges of d or f bands and compounds of Pb, Bi or Po weren't tested."}, "notes": ["Spin–orbit coupling is left out. Where an edge is made of the levels of Se, other than s levels, it can change that carrier's mass severalfold, and the other values change with the mass.", "Masses are in electron masses, at the polar phonons' energy from each band edge, and α is the Fröhlich coupling. The model leaves out short-range forces, which can trap a carrier whatever its α.", "Here k is in the reciprocal vectors of the cell that is given.", "The remaining notes are on the crystal's structure and ground state.", "The gap in r²SCAN+rVV10 is typically 20 to 30% too narrow, by our tests."], "caution": "Some of these results are doubtful; see the notes after them.", "values": {"electron_frohlich_coupling": null, "electron_polaron_binding_meV": null, "electron_polaron_mass_m_e": null, "hole_frohlich_coupling": null, "hole_polaron_binding_meV": null, "hole_polaron_mass_m_e": null, "mean_longitudinal_polar_phonon_meV": null}, "structure": {"cell": {"a": 4.536, "b": 8.583, "c": 10.202, "alpha": 84.48, "beta": 76.47, "gamma": 77.69}, "sites": [["Sr", "1a", 0, 0, 0], ["Sr", "2i", 0.0318, 0.2476, 0.5854], ["Sr", "2i", 0.3081, 0.5711, 0.8193], ["Se", "1h", 0.5, 0.5, 0.5], ["Se", "2i", 0.1223, 0.6612, 0.125], ["Se", "2i", 0.3299, 0.1635, 0.1624], ["Se", "2i", 0.3999, 0.0128, 0.3681]], "relaxed_in": "r²SCAN+rVV10", "starting_structure": "a calculated one from the Alexandria database"}, "ground_state": {"method": "r²SCAN+rVV10", "program": "dft", "energy_above_hull_meV_per_atom": 121, "magnetic_order": "none"}, "notes_on_the_results": {"notes": ["A polar vibration is so soft that the coupling depends on small errors in the forces. The lowest polar one lies at 24 cm⁻¹, and its kinetic energy is 53% Se and 47% Sr. Adding (2.5 meV)² to the square of each vibration's energy changes the coupling by more than our limit of 8%.", "ε∞ is 5.20 and ε₀ is 11.8, and 1/ε∞ − 1/ε₀, as a mean over directions, is 0.108. The longitudinal polar modes that screen most lie between 7 and 25 meV. One mean stands for them only roughly. Of all this, only ε∞ counts as a value.", "Electrons, at the zone-boundary point k = (0.5, 0.5, 0.5): the conductivity mass is 1.4, and α uses ⟨√m⟩² = 1.8. Summed over the polar modes, α is 4.40, and with a mean phonon of 17 meV the length √(ħ/2mω) is 11.2 Å. The polaron is bound by 80.7 meV, and its mass is 6.3. With the band's anisotropy, the coupling is taken to add to the polaron's mass as α = 5.24 would in a round band. By direction and band, the masses run from about 0.65 to 4.7 or more, so one mass stands for them only roughly. Another valley at Γ, 0.10 eV further from the gap, is left out. None of these numbers for the electrons counts as a value, since they rest on that soft vibration.", "Holes, at a point near k = (−0.14, 0.32, 0.29): the conductivity mass is 0.88, and α uses ⟨√m⟩² = 0.96. Summed over the polar modes, α is 3.17, and with a mean phonon of 17 meV the length √(ħ/2mω) is 15.1 Å. The polaron is bound by 57.8 meV, and its mass is 1.8. By direction and band, the masses run from about 0.49 to 1.6 or more, so one mass stands for them only roughly. None of these numbers for the holes counts as a value, since they rest on that soft vibration, and since in r²SCAN+rVV10 another valley at Γ, or a flat stretch of the band, lies within 0.05 eV of their edge, and the model leaves that out."]}, "run_times": {"this_property": ["r²SCAN+rVV10 finite-difference Γ-point phonons with their ground state (12 atoms, 48 k-points): 3.1 min on 16 vCPUs (Intel Xeon).", "r²SCAN DFPT permittivity and Born charges with their ground state (12 atoms, 48 k-points, further k-points of its own for the field's response): 2.3 min on 16 vCPUs (Intel Xeon).", "r²SCAN+rVV10 single point with band energies, 6 runs (12 atoms, 36 k-points): from 6 s (bands at 22 k-points) to 27 s (bands at 393 k-points) on 16 vCPUs (Intel Xeon), summing to 79 s.", "r²SCAN+rVV10 single point with band energies, 2 runs (12 atoms, 36 k-points, bands at 1 k-point): 12 to 17 s each on 4 vCPUs (Intel Xeon).", "Together these used 1.8 vCPU-hours."]}}